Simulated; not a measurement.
{"formula": "MgMnP2O7", "space_group": "C2", "property": "band gap", "method": {"name": "HSE06, without phonons or spin–orbit coupling", "program": "dft", "known_error": "We have no test on such salts of divalent manganese, and in our tests on ten ionic halides without moments, to which it gave 4 to 6 eV, HSE06 was 1.1 to 2.6 eV narrower than the measured band gap."}, "notes": ["Whether the gap is direct is judged in the zone of the magnetic cell, which is twice as large as the crystal's primitive cell and folds its bands.", "Excitations within a partly filled d shell can absorb light far below this gap.", "The remaining notes are on the crystal's structure and ground state.", "r²SCAN+U can choose the wrong magnetic order, or give one to a crystal that really has none."], "structure": {"cell": {"a": 6.549, "b": 8.401, "c": 4.522, "beta": 102.93}, "sites": [["Mg", "2a", 0, 0, 0], ["Mn", "2a", 0, 0.3806, 0], ["P", "4c", 0.2156, 0.6793, 0.4088], ["O", "2b", 0, 0.6387, 0.5], ["O", "4c", 0.1258, 0.1858, 0.2889], ["O", "4c", 0.201, 0.8343, 0.2351], ["O", "4c", 0.2448, 0.5359, 0.2141]], "relaxed_in": "r²SCAN+U (U = 1.7 eV on Mn)", "starting_structure": "a calculated one from the Materials Project"}, "values": {"band_gap_eV": 5.71, "gap_type": "direct", "least_direct_gap_eV": 5.71, "sizes_of_the_largest_moments_within_atomic_spheres_μB": {"Mn": 4.25}}, "ground_state": {"method": "r²SCAN+U", "program": "dft", "energy_above_hull_meV_per_atom": 0, "band_gap_eV": 4.63, "magnetic_order": "antiferromagnetic"}, "run_times": {"this_property": ["HSE06 single point with band energies (22 atoms, 30 k-points, bands at 4 k-points, spin-polarised): 56 s on 16 vCPUs (AMD EPYC)."]}}